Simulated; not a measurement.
{"formula": "Mn4CrS8", "space_group": "R-3m", "property": "relaxed structure and formation energy", "method": {"name": "r²SCAN", "program": "dft", "known_error": "On magnetic metals in our tests, it missed measured formation enthalpies by 0.08 eV per atom and volumes by 2% on average. Its competing phases and elements may have used any of our builds. Put on one zero, their energies agreed within 0.13 meV per atom in nine of ten, but about one magnetic run in fifty ended in another state."}, "notes": ["A learned potential took the relaxation's first steps, and DFT finished it. No distortion of lower symmetry was looked for, except any that an order of spins or orbitals brings, so the crystal may be unstable against one.", "The hull is built from a list of measured and predicted phases of these elements, in the same method. Most of those were relaxed by a learned potential and then loosely by DFT, which in a few left the potential's cell as it was.", "In our tests the cohesive energies of 22 transition metals missed by 0.4 eV per atom on average, and a compound carries its elements' errors in proportion.", "The states at the Fermi level are averaged over about 0.1 eV.", "A label such as Mn1 counts that element's sites, in the structure's order.", "Our list of phases has no other structure of this formula, so none was compared.", "Without a U, r²SCAN can turn an insulating sulfide or selenide with moments into a metal, as r²SCAN did GaV₄S₈ in our tests, though most such metals had no gap in HSE06 either.", "r²SCAN can give a metal moments that are too large, or that the real one lacks, and can choose the wrong order."], "caution": "Some of these results are doubtful; see the notes after them.", "structure": {"cell": {"a": 6.934, "c": 17.213}, "sites": [["Mn", "3a", 0, 0, 0], ["Mn", "9e", 0.5, 0, 0], ["Cr", "3b", 0, 0, 0.5], ["S", "6c", 0, 0, 0.2587], ["S", "18h", 0.1595, 0.8405, 0.5865]], "relaxed_in": "r²SCAN", "before_relaxation": {"source": "a calculated one from the Alexandria database", "space_group": "R-3m", "cell": {"a": 6.821, "c": 17.38}, "sites": [["Mn", "3a", 0, 0, 0], ["Mn", "9e", 0.5, 0, 0], ["Cr", "3b", 0, 0, 0.5], ["S", "6c", 0, 0, 0.2597], ["S", "18h", 0.1586, 0.8414, 0.5884]]}}, "values": {"formation_energy_eV_per_atom": -0.873, "energy_above_hull_meV_per_atom": 48, "cohesive_energy_eV_per_atom": 3.95, "band_gap_eV": 0.0, "states_at_fermi_level_per_eV_per_atom": 0.31, "unenhanced_sommerfeld_coefficient_mJ_per_K2_per_mol_of_atoms": 0.73, "density_g_per_cm3": 3.67, "volume_Å3_per_atom": 18.38, "magnetic_order": "ferromagnetic", "kind_of_order_is_decided_in_this_method": true, "net_moment_μB_per_formula_unit": 17.98, "dimensions_of_bonding": 3, "is_polar": false, "nearest_neighbours_Å": {"Mn–S": 2.38, "Cr–S": 2.43}, "neighbours": {"Mn1": "6 S at 2.50 Å [MnS₆ octahedron]", "Mn2": "6 S (2 at 2.38 and 4 at 2.40 Å) [MnS₆ octahedron, angles 87 to 93°]", "Cr": "6 S at 2.43 Å [CrS₆ octahedron, angles 86 to 94°]", "S1": "3 Mn at 2.38 Å", "S2": "3 Mn (2 at 2.40 and 1 at 2.50 Å) and 1 Cr at 2.43 Å"}, "shortest_distances_of_other_pairs_Å": {"Mn–Mn": 3.47, "Mn–Cr": 3.5}, "lowest_mixture_of_other_formulas": [{"formula": "MnS2", "space_group": "P-3m1", "share_of_atoms": 0.577, "formation_energy_eV_per_atom": -0.782, "structure_is_by_analogy": true}, {"formula": "MnCr2S4", "space_group": "Fd-3m", "share_of_atoms": 0.269, "formation_energy_eV_per_atom": -1.108, "structure_is_from": "the Materials Project"}, {"formula": "MnS", "space_group": "F-43m", "share_of_atoms": 0.154, "formation_energy_eV_per_atom": -1.12, "structure_is_from": "the Materials Project"}], "energy_above_that_mixture_meV_per_atom": 48}, "notes_on_the_results": {"notes": ["Through its 6 S, Mn1 shares edges with 6 Mn, and corners with 6 Cr. Through its 6 S, Mn2 shares edges with 6 Mn and 2 Cr. Through its 6 S, Cr shares edges with 6 Mn, and corners with 6 Mn.", "The formation energy is relative to antiferromagnetic δ-Mn (lower in r²SCAN than its usual form), antiferromagnetic bcc Cr and orthorhombic S₈.", "The MnS in the mixture lies 45 meV per atom below its usual form, which is in space group Fm-3m (COD 9008675).", "The relaxed crystal is itself among the listed phases, one from Alexandria.", "The Mn ions lie on a symmetry axis and, by a rough count from the net moment, may have their d level partly filled, and no run started from a Jahn–Teller distortion that alternates from ion to ion. So r²SCAN could have missed a gap that needs such a distortion, or an order of the orbitals or charges."]}, "run_times": {"relaxation_and_ground_state": ["The learned potential PET-OMat, first guess at the structure, which DFT may not use (13 atoms): 8 s on 4 vCPUs (Intel Xeon).", "r²SCAN single point (13 atoms, 50 k-points, spin-polarised): 11 s on 4 vCPUs (AMD EPYC).", "r²SCAN single point, 13 runs (spin-polarised): from 7 s (13 atoms, 6×6×6 k-mesh, light settings) to 28 s (26 atoms, 108 k-points, light settings) on 16 vCPUs (AMD EPYC), summing to 2.9 min.", "r²SCAN relaxation, 3 runs (13 atoms, spin-polarised): from 17 s (196 k-points, 5 steps) to 35 s (196 k-points, 7 steps) on 16 vCPUs (AMD EPYC), summing to 70 s.", "r²SCAN single point with band energies, 2 runs (13 atoms, 7×7×7 k-mesh, spin-polarised): 11 s (bands at 3 k-points) and 22 s (bands at 111 k-points) on 16 vCPUs (AMD EPYC).", "Together these used 74 vCPU-minutes."]}}